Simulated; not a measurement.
{"formula": "Li2HfN2", "space_group": "P-3m1", "property": "spin–orbit splittings at the band edges", "method": {"name": "r²SCAN with spin–orbit coupling", "program": "dft", "known_error": "In our tests on 11 semiconductors with no atom heavier than tellurium, r²SCAN's split-off energies were typically 5% under the measured ones (in Carrier and Wei, arXiv:cond-mat/0403409), while its gaps are usually too narrow, and its spin splittings have had only one test against measurement (Sakano et al., arXiv:1205.3005)."}, "notes": ["The bands, and so the gap, were made self-consistent with spin–orbit coupling, with no atom moved.", "The crystal has an inversion, which with time reversal keeps every level twofold, so no band's spins are split.", "The remaining notes are on the crystal's structure and ground state.", "The gap in r²SCAN is typically 20 to 30% too narrow, by our tests."], "structure": {"cell": {"a": 3.244, "c": 5.423}, "sites": [["Li", "2d", "1/3", "2/3", 0.3835], ["Hf", "1a", 0, 0, 0], ["N", "2d", "1/3", "2/3", 0.7784]], "relaxed_in": "r²SCAN", "starting_structure": "a calculated one from the Materials Project"}, "values": {"r²SCAN_gap_without_the_coupling_eV": 2.27, "r²SCAN_gap_with_the_coupling_eV": 2.23, "valence_top_at": "Γ", "conduction_bottom_at": "L", "valence_spin_splitting_meV": 0, "valence_spin_splitting_coefficient_α_eV_Å": 0, "conduction_spin_splitting_meV": 0, "conduction_spin_splitting_coefficient_α_eV_Å": 0}, "ground_state": {"method": "r²SCAN", "program": "dft", "energy_above_hull_meV_per_atom": 0, "magnetic_order": "none"}, "notes_on_the_results": {"notes": ["Without the coupling, neither edge is a threefold level that lies clear of the other bands, so no split-off energy is given."]}, "run_times": {"this_property": ["r²SCAN+SOC single point with band energies (5 atoms, 240 k-points, with a search for the band edges over many further k-points): 6 s on 4 vCPUs (AMD EPYC)."]}}